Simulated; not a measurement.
{"title": "H₂O adding across the Si–N back bond (to *NH) of (*N)₂(*NH)SiF, on β-Si₃N₄(0001) with 6.0 OH and 6.0 NH per nm²", "sort": "addition across a back bond", "process": "chemical etching, by neutral molecules or atoms in a vacuum, with no ions, light or solvent", "equation": "(*N)₂(*NH)SiF + H₂O(g) → (*N)₂SiF(OH)···*NH₂", "notation": "A star marks an atom that is bound to the rest of the solid, a dot a dangling bond, and (g) one molecule or atom in the gas.", "surface": "β-Si₃N₄(0001) with 6.0 OH and 6.0 NH per nm². On the reacting Si atom, F took the place of OH.", "molecules": ["H₂O, water"], "series": [{"series": "A molecule breaks one of a surface atom's bonds (the proton's relay: none; the surface: β-Si₃N₄(0001) with 6.0 OH and 6.0 NH per nm²; the site: 1; the bond: to *NH (a back bond); the atom's end groups: F; the atom's bonds to the solid: 3)", "what_changes": "the etchant", "here": "H₂O"}, {"series": "A molecule breaks one of a surface atom's bonds (the etchant: H₂O; the proton's relay: none; the surface: β-Si₃N₄(0001) with 6.0 OH and 6.0 NH per nm²; the site: 1; the atom's end groups: F; the atom's bonds to the solid: 3; the kind of bond: one to the solid)", "what_changes": "the bond", "here": "to *NH (a back bond)"}, {"series": "A molecule breaks one of a surface atom's bonds (the etchant: H₂O; the proton's relay: none; the surface: β-Si₃N₄(0001) with 6.0 OH and 6.0 NH per nm²; the site: 1; the bond: to *NH (a back bond); the atom's bonds to the solid: 3)", "what_changes": "the atom's end groups", "here": "F"}, {"series": "A molecule breaks one of a surface atom's bonds (the etchant: H₂O; the proton's relay: none; the atom's end groups: F; the atom's bonds to the solid: 3; the kind of bond: one to the solid)", "what_changes": "the surface and its site, and where an atom has unlike bonds the one that breaks", "here": "β-Si₃N₄(0001) with 6.0 OH and 6.0 NH per nm²; site 1; (*N)₂(*NH)SiF; bond to *NH (a back bond)"}, {"series": "A molecule breaks one of a surface atom's bonds (the etchant: H₂O; the proton's relay: none; the surface: β-Si₃N₄(0001) with 6.0 OH and 6.0 NH per nm²; the site: 1; the atom's end groups at first: F; the kind of bond: one to the solid; the earlier steps' gas: HF)", "what_changes": "the number of earlier steps on that atom, and where an atom has unlike bonds the one that breaks", "here": "0, (*N)₂(*NH)SiF, bond to *NH (a back bond)"}], "method": {"slab": "The slab was cut from the bulk crystal, with five atomic planes. Its lowest layers are held at the bulk's places, and their cut bonds are capped with H. Its top was annealed with the learned potential PET-MAD-S 1.6, and r²SCAN+rVV10 then chose among several forms. For this record DFT relaxed all but the 60 held atoms of the slab's 149 (Si₄₅N₆₀H₃₅O₈F), in a periodic cell of 13.16 by 13.16 Å at 120° (1.50 nm²) that is 25 Å high. The cell's sides and the held atoms' places were set beforehand, with our DFT code, another plane-wave PAW code.", "dft": "Plane-wave PAW DFT in VASP 6.6.1, with a cutoff of 500 eV, the Γ point alone, Gaussian smearing of 0.01 eV and a dipole correction. Each gas is one molecule in a box, at the same cutoff. The PAW datasets are VASP's F_GW_new, H_GW, N_GW_new, O_GW_new and Si, whose projectors are applied in real space on slabs. Structures were converged on r²SCAN+rVV10's own forces, to 0.03 eV/Å unless a doubt says otherwise, by our optimiser, in which a learned potential only chooses the next point. Each energy is then a single point from a fresh start, with its total moment held at a whole number. Where a closed shell on a slab had orbitals that polarise easily, or a narrow gap, a start with opposed moments was tried too, and a triplet if that won, if the gap was narrow or, in r²SCAN+rVV10, if one atom had filled and empty levels close together. A molecule with a small gap was tried at other total moments. Other methods began from r²SCAN+rVV10's moments, and on a slab kept an open shell's total. The lowest state is given, and that search can miss a lower one. The values in HSE06-D3(BJ), rev-vdW-DF2 and RPBE are such single points on r²SCAN+rVV10's structures, and not those methods' own minima or saddles. RPBE has no dispersion term, so can put a state that dispersion binds, as it does a large adsorbed molecule, far too high. Short launches in RPBE start each run, seed its spins, and print the charges of r²SCAN+rVV10's orbitals, which they then hold still. Their energies and forces, of which VASP can warn, aren't used. HSE06's exact exchange is on VASP's coarser grid (PRECFOCK = Fast), which by an estimate puts about 1% of such cases off by 0.02 to 0.05 eV, or over 10% of a small value.", "search": "Paths were searched with the potential PET-MAD (PET-MAD-S 1.6, learned from r²SCAN without spin), with D3(BJ) added. From 1 choice of reacting atoms it relaxed 179 poses with the bonds half made, tried to climb from 26 of them to saddles, and drove the bonds from 16 other starts, and found 23 paths, repeats included. 4 of the lowest paths were then tried in DFT. The record gives one that runs downhill from the gas if there is one, and otherwise the lowest, preferring those without side reactions. Each saddle has a negative curvature in DFT, and was followed down on both sides. A lower path, or another reaction altogether, may exist. Any barrier between the gas and the path's start wasn't searched for in DFT. Beside those counts, a second search from 39 new starts, with another learned potential, offered DFT one further path. The path that is given came from it. The lowest product was also sought by a second search, from new starts.", "clusters": "A value “on a cluster” is the slab's in HSE06-D3(BJ), plus the named method's less HSE06-D3(BJ)'s on H10FN3OSi2, which is cut from each structure around the reacting atoms, with H on its 7 cut bonds. A gas is its own cluster. Those runs are PySCF's, all-electron and scalar-relativistic (X2C), with density fitting and no counterpoise correction. The functionals are in x2c-TZVPPall with added diffuse functions, and the VV10 and rVV10 terms are evaluated on densities that were converged without them. CCSD(T) is on restricted Hartree–Fock orbitals in x2c-TZVPPall, with a frozen core, and without the empty natural orbitals that MP2 and HSE06 hardly fill. MP2 adds those orbitals and the step to x2c-QZVPPall with diffuse functions, without extrapolating. Whatever the cluster leaves out, such as most of a molecule's binding by dispersion, stays the hybrid's. As a test of the cut, the change from r²SCAN+rVV10 to HSE06-D3(BJ) in the barrier differs by 0.03 eV between cluster and slab, or 2% of that value. In six steps of deposition, ωB97M-V's values on a cluster lay a mean 0.07 eV (6%) from its values on the whole slab in our DFT code, mostly binding more, and 0.19 eV (25%) for one adsorption.", "zero_point_terms": "They are harmonic, from the vibrations of 10 atoms at and around the reacting bonds, with all the others held. DFT's are from central differences of 0.03 Å, which soften the turning of an X–H, so that a free H₂'s or HF's reads up to about 200i cm⁻¹. "}, "known_errors": ["Where 17 saddles from the same search were set against experiments, mostly for small molecules on silicon and metals, r²SCAN+rVV10's energy from the gas was off by 0.38 eV on average (70% of their mean size), and too low in 16. Against seven measured activation energies of eliminations from silanes, halodisilanes and germanes in the gas, r²SCAN+rVV10 with zero-point terms was off by 0.18 eV on average (8%), and missed our mark on the changes between like reactions (0.28 eV off, or about 100% of their mean size). On those molecules ωB97M-V (7%) and CCSD(T) (5%) met our marks. The highest step of one atom's removal didn't predict the measured activation energies of eight whole etches of Si and SiO₂, and missed our mark. Three of those, all by halogens or their atoms, had a stage for which no path to a stable product was found, and the other five were off by 0.8 eV on average (about 80%). These checks, and any counts of repeated searches, are from calculations in our DFT code, another code. The quickest 26 of 28 steps that were searched afresh in both codes had the same sort of outcome, though in one a search found only a part of the path. Their r²SCAN+rVV10 barriers and other energies differed by a mean 0.018 eV (under 2%), and by at most 0.05 eV but for two reaction energies (0.13 and 0.28 eV), whose searches probably found different products. The other 2 weren't compared.", "In a random 44 steps with a whole barrier, a harder search from another seed moved that by a mean 0.04 eV (3%), and lowered no highest saddle by over 0.05 eV, but in two it found only a barrier 0.3 or 0.5 eV (5 or 48%) higher. Of eight with a partial or stray path, it lowered one by 1.05 eV (75% of those barriers' mean). Of 11 with no barrier, it gave a saddle in one. ", "Energies are electronic ones, extrapolated to no smearing, with no zero-point, thermal or entropy terms and no spin–orbit coupling. They hold for this slab and coverage, and the slab's size wasn't varied for this case."], "reacting_bonds": {"mechanism_searched": "The reacting Si atom gains OH, and its N gains H. The learned potential found no product in which those two stay apart, so they may keep a dative bond (···).", "site_and_mechanism": "directly", "bonds_to_form": ["Si85–O150", "N99–H151"], "bonds_to_break": ["O150–H151"], "bonds_free_to_break_or_stay": ["Si85–N99"]}, "outcome": "One saddle was found on the path.", "values": [{"quantity": "barrier", "definition": "The energy of the saddle less that of the adsorbed complex. The path itself starts 0.09 eV above the latter, and no barrier between those two was calculated.", "eV": {"r²SCAN+rVV10": 1.86, "CCSD(T) on a cluster": 2.05, "HSE06-D3(BJ)": 1.92, "rev-vdW-DF2": 1.78, "RPBE": 2.15, "ωB97M-V on a cluster": 1.98}, "agreement": "The slab's 3 methods with dispersion span 0.14 eV, or 8% of r²SCAN+rVV10's value.", "zero_point_term_to_add_eV": {"r²SCAN+rVV10": -0.09}}, {"quantity": "saddle's energy from the gas", "definition": "The energy of the saddle less that of the reactants apart. It's negative where the saddle lies below the gas's level.", "eV": {"r²SCAN+rVV10": 1.24, "CCSD(T) on a cluster": 1.52, "HSE06-D3(BJ)": 1.37, "rev-vdW-DF2": 1.24, "RPBE": 1.97, "ωB97M-V on a cluster": 1.44}, "agreement": "The slab's 3 methods with dispersion agree on the sign, and span 0.13 eV, or 10% of r²SCAN+rVV10's value. RPBE, without dispersion, has the same sign as r²SCAN+rVV10.", "zero_point_term_to_add_eV": {"r²SCAN+rVV10": 0.0}}, {"quantity": "reverse barrier", "definition": "The energy of the saddle less that of the path's end.", "eV": {"r²SCAN+rVV10": 0.7, "CCSD(T) on a cluster": 0.82, "HSE06-D3(BJ)": 0.7, "rev-vdW-DF2": 0.68, "RPBE": 0.71, "ωB97M-V on a cluster": 0.79}, "agreement": "The slab's 3 methods with dispersion span 0.02 eV, or 3% of r²SCAN+rVV10's value.", "zero_point_term_to_add_eV": {"r²SCAN+rVV10": -0.16}}, {"quantity": "adsorption energy", "definition": "The energy of the adsorbed complex less that of the reactants apart. It's negative where the gas binds, before it reacts. Only places near the reacting sites were searched.", "eV": {"r²SCAN+rVV10": -0.61, "CCSD(T) on a cluster": -0.53, "HSE06-D3(BJ)": -0.55, "rev-vdW-DF2": -0.54, "RPBE": -0.18, "ωB97M-V on a cluster": -0.54}, "agreement": "The slab's 3 methods with dispersion agree on the sign, and span 0.07 eV, or 11% of r²SCAN+rVV10's value. RPBE, without dispersion, has the same sign as r²SCAN+rVV10.", "zero_point_term_to_add_eV": {"r²SCAN+rVV10": 0.09}}, {"quantity": "reaction energy", "definition": "The energy of the path's end less that of the reactants apart. It's negative where the step releases energy. The product is the minimum in which this path ends, and may not be the lowest.", "eV": {"r²SCAN+rVV10": 0.54, "CCSD(T) on a cluster": 0.7, "HSE06-D3(BJ)": 0.67, "rev-vdW-DF2": 0.57, "RPBE": 1.26, "ωB97M-V on a cluster": 0.65}, "agreement": "The slab's 3 methods with dispersion agree on the sign, and span 0.13 eV, or 24% of r²SCAN+rVV10's value. RPBE, without dispersion, has the same sign as r²SCAN+rVV10.", "zero_point_term_to_add_eV": {"r²SCAN+rVV10": 0.16}}], "rate_constants": {"about": "log₁₀ of rates in s⁻¹ over one saddle at one site, by harmonic transition-state theory. Each takes its method's energies, and r²SCAN+rVV10's quantum vibrations of the atoms that the zero-point terms cover, with those under 50 cm⁻¹ raised to that. The spread is that of the methods with dispersion. It isn't the whole error, since tunnelling, other paths, anharmonic motion and the other atoms' entropy are left out. None is given where a barrier is too low for the theory, or from a molecule that the method binds by under 3kT. They haven't been checked against measurements, and aren't rates of growth or etching.", "tables": [{"of": "From the gas over the saddle. It's for a free site and an ideal gas at 1 Torr, and holds while adsorbed molecules mostly desorb again. None is given where they would mostly fill the site.", "rates": [{"celsius": 25, "log10_per_second": {"r²SCAN+rVV10": -18.7, "CCSD(T) on a cluster": -23.5, "HSE06-D3(BJ)": -20.9, "rev-vdW-DF2": -18.8, "RPBE": -31.0, "ωB97M-V on a cluster": -22.1}, "spread_in_decades": 4.8}, {"celsius": 250, "log10_per_second": {"r²SCAN+rVV10": -9.9, "CCSD(T) on a cluster": -12.6, "HSE06-D3(BJ)": -11.1, "rev-vdW-DF2": -9.9, "RPBE": -16.9, "ωB97M-V on a cluster": -11.8}, "spread_in_decades": 2.7}, {"celsius": 600, "log10_per_second": {"r²SCAN+rVV10": -5.1, "CCSD(T) on a cluster": -6.7, "HSE06-D3(BJ)": -5.8, "rev-vdW-DF2": -5.1, "RPBE": -9.3, "ωB97M-V on a cluster": -6.2}, "spread_in_decades": 1.6}]}, {"of": "From the adsorbed complex over the saddle. The molecule can desorb instead, so this doesn't rank gases by how readily they react.", "rates": [{"celsius": 25, "log10_per_second": {"r²SCAN+rVV10": -17.5, "CCSD(T) on a cluster": -20.8, "HSE06-D3(BJ)": -18.5, "rev-vdW-DF2": -16.3, "RPBE": -22.4, "ωB97M-V on a cluster": -19.6}, "spread_in_decades": 4.5}, {"celsius": 250, "log10_per_second": {"r²SCAN+rVV10": -4.8, "CCSD(T) on a cluster": -6.7, "HSE06-D3(BJ)": -5.4, "rev-vdW-DF2": -4.1, "RPBE": null, "ωB97M-V on a cluster": -6.0}, "spread_in_decades": 2.6}, {"celsius": 600, "log10_per_second": {"r²SCAN+rVV10": 1.9, "CCSD(T) on a cluster": 0.8, "HSE06-D3(BJ)": 1.6, "rev-vdW-DF2": 2.4, "RPBE": null, "ωB97M-V on a cluster": 1.2}, "spread_in_decades": 1.6}]}, {"of": "Backwards from the path's end over the saddle.", "rates": [{"celsius": 25, "log10_per_second": {"r²SCAN+rVV10": 3.6, "CCSD(T) on a cluster": 1.5, "HSE06-D3(BJ)": 3.7, "rev-vdW-DF2": 4.0, "RPBE": 3.4, "ωB97M-V on a cluster": 2.2}, "spread_in_decades": 2.5}, {"celsius": 250, "log10_per_second": {"r²SCAN+rVV10": 7.8, "CCSD(T) on a cluster": 6.6, "HSE06-D3(BJ)": 7.8, "rev-vdW-DF2": 8.0, "RPBE": 7.7, "ωB97M-V on a cluster": 6.9}, "spread_in_decades": 1.4}, {"celsius": 600, "log10_per_second": {"r²SCAN+rVV10": 10.0, "CCSD(T) on a cluster": 9.3, "HSE06-D3(BJ)": 10.0, "rev-vdW-DF2": 10.2, "RPBE": 10.0, "ωB97M-V on a cluster": 9.5}, "spread_in_decades": 0.9}]}]}, "notes": ["A separate search over sites and conformers found no product of this equation alone that lies more than 0.05 eV below this path's."], "states": {"about": "All of these are r²SCAN+rVV10's, unless a key names another method. An atom's number is its place in the cell, and a bonded neighbour is any atom within about 1.3 times the sum of the covalent radii, which at a saddle can be a mere contact. Energies count from the surface before the step, with any arriving gas far away. An imaginary wavenumber is from DFT's curvature along a direction that the optimiser's model gave, so its size is roughly a lower limit. Stiff vibrations are the harmonic ones above 1300 cm⁻¹, of the atoms around the reacting bonds alone. A slab's gap and edges are those of the whole thin slab at its k-points, surface states and underside included, so they aren't the material's own. Where a molecule has no bound empty level, its LUMO is a state of its box. The dipole is the whole cell's, and is positive where its positive end is on top. Bader's charges are from VASP's smooth valence density, in basins that critic2 found, and in tests lay up to 0.23 e from those of our DFT code (about 6% of Si's, and 10% of H's). ", "in_order": [{"state": "the surface before the step", "is": "a minimum", "lengths_Å": {"Si85–N99": 1.71}, "stiff_vibrations_per_cm": [3399], "bonded_neighbours_Å": {"Si85": "F149 1.60, N99 1.71, N94 1.71, N79 1.72", "N99": "H132 1.02, Si85 1.71, Si72 1.73"}, "bader_charges_e": {"Si85": 3.15, "N99": -2.0}, "gap_eV": {"r²SCAN+rVV10": 4.62, "HSE06-D3(BJ)": 4.99}, "band_edges_from_the_vacuum_eV": {"r²SCAN+rVV10": {"highest_filled": -6.56, "lowest_empty": -1.94}, "HSE06-D3(BJ)": {"highest_filled": -7.22, "lowest_empty": -2.22}}, "dipole_e_Å": -1.18, "angles_deg": {"Si85–N99–Si72": 125}}, {"state": "the arriving gas", "is": "a molecule of H₂O", "lengths_Å": {"O150–H151": 0.96}, "stiff_vibrations_per_cm": [1629, 3778, 3882], "bonded_neighbours_Å": {"O150": "H151 0.96, H152 0.96", "H151": "O150 0.96"}, "bader_charges_e": {"O150": -1.25, "H151": 0.62}, "homo_lumo_gap_eV": {"r²SCAN+rVV10": 7.19, "HSE06-D3(BJ)": 7.95}}, {"state": "the adsorbed complex", "is": "a minimum off the path, the lowest that was found with the gas whole, which may lie at another site", "energy_eV": -0.61, "lengths_Å": {"O150–H151": 0.97, "O150–H141": 1.79, "H151–F149": 1.82}, "stiff_vibrations_per_cm": [1632, 3492, 3627, 3829], "bonded_neighbours_Å": {"H141": "O138 0.98", "F149": "Si85 1.62", "O150": "H152 0.96, H151 0.97", "H151": "O150 0.97"}, "bader_charges_e": {"H141": 0.68, "F149": -0.87, "O150": -1.31, "H151": 0.68, "sum over the atoms from the gas": 0.04}, "gap_eV": {"r²SCAN+rVV10": 4.63, "HSE06-D3(BJ)": 5.0}, "dipole_e_Å": -0.68}, {"state": "the path's start", "is": "a minimum", "energy_eV": -0.52, "lengths_Å": {"Si85–O150": 3.86, "N99–H151": 2.95, "O150–H151": 0.97, "Si85–N99": 1.69}}, {"state": "the saddle", "is": "a saddle", "energy_eV": 1.24, "lengths_Å": {"Si85–O150": 1.83, "N99–H151": 1.33, "O150–H151": 1.17, "Si85–N99": 1.86}, "angles_deg": {"H151–O150–Si85": 81, "N99–Si85–O150": 74, "O150–H151–N99": 126, "Si85–N99–H151": 76}, "imaginary_wavenumber_per_cm": 1150, "stiff_vibrations_per_cm": [1409, 1922, 3403, 3646], "bonded_neighbours_Å": {"Si85": "F149 1.68, N94 1.76, N79 1.77, N99 1.86, O150 1.83", "N99": "H132 1.02, H151 1.33, Si72 1.71, Si85 1.86", "O150": "H152 0.97, H151 1.17, Si85 1.83", "H151": "O150 1.17, N99 1.33"}, "bader_charges_e": {"Si85": 3.16, "N99": -1.9, "O150": -1.4, "H151": 0.6, "sum over the atoms from the gas": -0.12}, "gap_eV": {"r²SCAN+rVV10": 4.63, "HSE06-D3(BJ)": 5.03}, "dipole_e_Å": -0.96}, {"state": "the path's end", "is": "a minimum", "energy_eV": 0.54, "lengths_Å": {"Si85–O150": 1.73, "N99–H151": 1.02, "O150–H151": 1.9, "Si85–N99": 1.92}, "stiff_vibrations_per_cm": [1625, 3281, 3334, 3802], "bonded_neighbours_Å": {"Si85": "F149 1.70, O150 1.73, N79 1.79, N94 1.79, N99 1.92", "N99": "H151 1.02, H132 1.03, Si72 1.76, Si85 1.92", "O150": "H152 0.96, Si85 1.73", "H151": "N99 1.02"}, "bader_charges_e": {"Si85": 3.16, "N99": -1.8, "O150": -1.42, "H151": 0.52, "sum over the atoms from the gas": -0.26}, "gap_eV": {"r²SCAN+rVV10": 4.63, "HSE06-D3(BJ)": 5.01}, "dipole_e_Å": -1.07}]}, "structures": {"about": "Positions in Å of the reacting groups and the atoms that hold them, with the vacuum along +z. The minima and saddles are r²SCAN+rVV10's. The slab is periodic in its plane, so two bonded atoms may be printed a cell apart.", "the path's start": "Si72 -1.16 2.40 11.57; N79 1.98 1.39 11.54; Si85 1.53 2.24 12.96; N94 2.19 3.81 13.14; N99 -0.15 2.36 12.95; H132 -0.56 2.84 13.75; F149 2.05 1.42 14.25; O150 -0.05 -0.17 15.53; H151 -0.71 0.37 15.05; H152 0.79 0.27 15.35", "the saddle": "Si72 -1.18 2.44 11.53; N79 1.91 1.35 11.60; Si85 1.60 2.06 13.18; N94 2.20 3.72 13.21; N99 -0.19 2.53 12.92; H132 -0.50 3.26 13.56; F149 2.86 1.38 14.07; O150 0.64 1.00 14.31; H151 -0.24 1.46 13.71; H152 0.93 0.07 14.32", "the path's end": "Si72 -1.22 2.45 11.47; N79 1.87 1.34 11.62; Si85 1.54 2.00 13.25; N94 2.16 3.68 13.22; N99 -0.26 2.60 12.94; H132 -0.40 3.52 13.36; F149 2.87 1.35 14.07; O150 0.64 1.06 14.39; H151 -0.79 2.03 13.60; H152 1.22 0.49 14.90"}, "notes_on_the_results": {"doubts": ["The crystal's own narrow channels run straight through the slab, to its held back. Its lowest empty level lies at its back."]}, "run_times": ["search for the lowest product with the learned potential PET-MAD and D3(BJ), 2 runs (152 atoms): 480 to 674 s each on 16 vCPUs (AMD EPYC).", "search for the step's paths with the learned potential PET-MAD and D3(BJ) (152 atoms): 6,679 s on 16 vCPUs (AMD EPYC).", "starts for a second search with the learned potential PET-MAD and D3(BJ) (152 atoms): 557 s on 8 vCPUs (AMD EPYC).", "searches for saddles and their ends with a learned potential, and not DFT (152 atoms): 92 s on one shared H100.", "single points on a second search's paths with the learned potential PET-MAD and D3(BJ) (152 atoms): 150 s on 4 vCPUs (AMD EPYC).", "first guesses at the step's saddles with the learned potential PET-MAD and D3(BJ) (152 atoms): 697 s on 16 vCPUs (AMD EPYC).", "relaxations with a learned potential, and not DFT (152 atoms): 47 s on one shared H100.", "checks of the proposed structures with the learned potential PET-MAD and D3(BJ) (152 atoms): 35 s on 8 vCPUs (AMD EPYC).", "single points of a molecule or a capped cluster in HSE06-D3(BJ), ωB97M-V, r²SCAN+rVV10, in a triple-zeta basis, in PySCF, 5 runs (3 to 17 atoms): 12 to 174 s each on 8 vCPUs (AMD EPYC).", "CCSD(T) of a molecule or a capped cluster in a triple-zeta basis, with MP2 in a quadruple-zeta one, in PySCF, 2 runs (3 to 14 atoms): 6 to 154 s each on 8 vCPUs (AMD EPYC).", "CCSD(T) of a molecule or a capped cluster in a triple-zeta basis, with MP2 in a quadruple-zeta one, in PySCF, 3 runs (17 atoms): 241 to 273 s each on 16 vCPUs (AMD EPYC, Intel Xeon)."]}